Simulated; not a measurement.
{"material": "amorphous SiO₂/largely crystalline HfO₂ with an oxide layer of 50% Ac and 50% Ge", "family": "dipole layers between amorphous silica and largely crystalline hafnia", "design": {"dopant": "Ge", "codopant": "Ac", "share": 50}, "added_cations_1e14_per_cm2": {"Ac": 3.63, "Ge": 3.63}, "method": "Learned potentials made this structure. NEP89 quenched the two films, and PET-MAD relaxed them, and then, with every mass set to 25 u, melted the middle of the stack at 5000 K, held it at 3200 K for 4.5 ps, cooled it to 1400 K in 9 ps and then to 100 K, and relaxed it. r²SCAN at 500 eV (PAW, Γ point, dipole correction) then relaxed it for up to 12 steps, towards 0.12 eV/Å. Atoms tagged 0 stayed where the potentials put them, and those tagged 2 moved as one body. The undoped stacks' and crystalline oxides' values were calculated beforehand in the DFT code, with the same PAW files. A threshold shift is the vacuum step of a blank, which is the same stack with a layer of HfO₂, less this stack's.", "check_against_measurements": "This method missed its check: for six elements, differences between mean shifts were 0.32 V off, where 0.25 was allowed and predicting no change gives 0.44. That supports a large change's direction, and not its size. The other quantities are unchecked. No measured shift was compared for Ac. No measured shift was compared for Ge.", "limits": "There is no silicon channel, gate metal or fixed charge, and the layer was put at the interface by hand. The potentials have no explicit long-range electrostatics. PET-MAD's energies favour large dipoles more than r²SCAN's do, so it probably exaggerates differences between layers. The slab's free faces can set its gap. The melt's height is fixed by an assumed volume for each oxide, which the added thickness mostly repeats.", "note": "This is one small glass. Its step scatters from glass to glass by 0.6 to 1.2 V, depending on the layer, so only the mean of many is a prediction. A state's shares are as the DFT code divides it among the atoms, and another division would give other shares.", "zero_of_the_shifts": "The blank only adds HfO₂ to HfO₂, which should shift nothing, yet its vacuum step lies 0.26 ± 0.05 V from that of the stack with no layer, for an unknown cause. So the zero of these shifts is unsure by about that much, and those from the blank were mostly more negative than the measured ones.", "threshold_shift_of_all_cells_V": {"mean": -0.442, "standard_error": 0.082, "cells": 124, "mean_from_the_stack_with_no_layer": -0.177}, "r2SCAN": {"vacuum_step_hafnia_less_silica_eV": -1.115, "slab_gap_eV": 4.19, "highest_filled_state_shares": {"O": 0.95, "Si": 0.0, "Hf": 0.04, "Ge": 0.0, "Ac": 0.0}, "lowest_empty_state_shares": {"O": 0.61, "Si": 0.02, "Hf": 0.16, "Ge": 0.12, "Ac": 0.1}, "threshold_shift_V": -0.529, "largest_force_left_eV_per_angstrom": 0.813, "dopants": {"Ac": {"effective_coordination_number": 5.58, "oxygen_bond_angstrom": 2.509, "share_of_its_oxygens_on_Si": 0.3, "share_of_its_oxygens_on_Hf": 0.55}, "Ge": {"effective_coordination_number": 3.96, "oxygen_bond_angstrom": 1.764, "share_of_its_oxygens_on_Si": 0.2, "share_of_its_oxygens_on_Hf": 0.47}}, "Si_O_Si_bridges": 45, "oxygens_on_one_Si": 6, "O_O_bonds": 0}, "structure_from_the_learned_potentials": {"cell_angstrom": [10.5, 10.5, 29.0], "elements": "O Si Si O O Si Si O O Si O O Si O O O O O Si O O O O O O O O O Si O O Si O O O Si Si O O O Si O O O Si O O Si O O Si Si Si O Si O O O O Si O O Si Si Si O Si Si O O O O O O Hf O Hf Hf O O O O Hf Hf O Hf O O O O O O Hf Hf O O Hf Hf O O Hf O O Hf Hf O O O O Hf Hf O O Hf O O Hf O O O O O Hf O O Hf O Hf O Hf O O O O Hf O O O Hf O O O O Hf O Ge O O O O Ge O Ge O O Ac O Ac O Ac Ac O O O Ge O", "tags": "0111010000010110100011110101010100000000111101111010001110010101110110011122112221212211122212112211221222211112112111221212121112222212112211211111111111111111111111", "positions_angstrom": [[0.079, 10.281, 7.446], [8.492, 3.301, 11.141], [6.922, 5.641, 10.478], [1.11, 3.722, 9.618], [1.404, 2.57, 7.242], [6.849, 3.222, 8.867], [5.028, 10.358, 6.81], [2.867, 2.865, 5.132], [10.083, 4.404, 7.466], [9.795, 4.608, 5.854], [2.537, 8.238, 8.215], [8.306, 3.072, 9.545], [1.362, 2.436, 5.621], [6.757, 9.379, 10.573], [4.542, 0.282, 10.779], [9.0, 10.304, 5.287], [9.142, 8.342, 11.319], [5.268, 10.115, 8.39], [1.043, 3.939, 8.042], [8.203, 4.44, 5.503], [8.683, 9.1, 8.822], [5.609, 6.06, 11.343], [3.49, 2.726, 10.028], [0.772, 9.159, 9.912], [4.459, 1.349, 6.507], [10.125, 0.307, 12.433], [0.972, 0.906, 5.23], [4.481, 8.185, 10.172], [0.024, 10.211, 5.809], [1.956, 6.189, 14.234], [4.045, 9.175, 6.278], [4.703, 1.894, 10.657], [6.815, 3.069, 7.286], [0.403, 8.743, 5.288], [2.076, 5.134, 7.647], [9.358, 0.05, 8.498], [3.682, 5.298, 7.869], [0.218, 3.483, 5.094], [10.279, 6.094, 5.405], [7.656, 1.917, 5.168], [4.235, 6.667, 10.695], [0.954, 8.012, 12.515], [8.007, 4.845, 11.397], [2.206, 3.769, 12.111], [0.621, 7.326, 6.028], [3.793, 5.689, 9.477], [4.86, 2.449, 12.209], [5.243, 9.6, 9.936], [7.545, 6.956, 9.793], [2.228, 7.192, 5.817], [0.252, 8.103, 11.074], [4.264, 2.882, 5.978], [7.805, 0.562, 6.032], [8.265, 0.832, 7.577], [10.452, 1.269, 11.227], [5.926, 2.147, 9.636], [6.384, 4.729, 9.254], [6.435, 10.212, 6.028], [4.238, 3.925, 7.236], [2.297, 7.363, 13.163], [4.31, 6.599, 7.116], [0.73, 6.845, 10.098], [3.308, 7.849, 6.826], [2.042, 2.992, 10.738], [1.094, 7.906, 8.856], [9.683, 0.828, 9.848], [7.058, 3.302, 5.716], [8.014, 8.448, 10.117], [3.218, 6.672, 11.985], [5.545, 3.432, 5.099], [0.199, 7.421, 7.612], [9.96, 2.824, 11.555], [9.697, 0.299, 20.237], [7.469, 5.242, 18.866], [4.207, 3.826, 22.38], [0.325, 3.828, 23.855], [5.519, 9.153, 19.845], [3.21, 7.183, 18.521], [5.623, 5.58, 21.897], [3.093, 5.575, 22.092], [2.767, 0.324, 23.903], [6.752, 0.179, 19.52], [6.871, 2.075, 23.481], [0.584, 5.432, 19.7], [8.344, 5.576, 22.093], [6.872, 9.074, 23.481], [10.251, 0.254, 15.918], [1.69, 0.369, 19.754], [9.442, 8.916, 18.087], [8.016, 7.324, 23.904], [5.576, 3.828, 23.852], [5.62, 2.078, 21.895], [3.335, 3.74, 18.096], [1.622, 9.073, 23.482], [7.564, 2.301, 12.03], [9.859, 3.885, 20.285], [1.622, 5.574, 23.483], [4.208, 7.326, 22.382], [6.576, 1.003, 14.217], [6.797, 7.673, 19.348], [1.622, 2.075, 23.481], [0.326, 0.328, 23.854], [6.034, 3.854, 14.159], [9.459, 3.826, 22.381], [9.458, 7.327, 22.381], [0.325, 7.33, 23.857], [0.371, 2.079, 21.897], [1.378, 9.347, 17.861], [6.774, 2.6, 18.292], [1.053, 6.051, 16.215], [5.813, 5.696, 19.819], [3.094, 9.074, 22.093], [7.316, 7.869, 13.84], [8.457, 6.952, 18.408], [8.017, 0.324, 23.903], [1.852, 3.734, 19.715], [5.628, 1.936, 19.766], [4.754, 3.846, 20.111], [2.766, 7.322, 23.905], [3.093, 2.077, 22.092], [7.562, 6.645, 16.532], [8.343, 9.076, 22.092], [2.96, 0.341, 18.114], [2.768, 3.825, 23.906], [9.621, 7.272, 20.174], [9.457, 0.326, 22.379], [4.436, 7.28, 20.281], [0.094, 2.394, 16.328], [4.265, 1.896, 18.286], [4.207, 0.326, 22.38], [5.575, 0.33, 23.853], [0.373, 5.58, 21.898], [8.344, 2.077, 22.091], [5.575, 7.329, 23.856], [0.351, 9.177, 19.77], [0.372, 9.079, 21.897], [1.884, 2.089, 17.542], [10.121, 5.875, 17.855], [6.872, 5.574, 23.482], [5.622, 9.079, 21.898], [1.656, 7.344, 19.751], [3.317, 10.244, 16.158], [8.018, 3.824, 23.905], [0.545, 2.133, 19.791], [2.039, 5.467, 17.948], [6.881, 7.915, 15.491], [8.694, 2.708, 15.911], [2.68, 7.419, 16.514], [5.148, 7.802, 15.806], [4.001, 3.916, 16.26], [3.626, 8.646, 15.591], [0.027, 7.79, 15.697], [6.323, 2.393, 13.26], [9.903, 2.167, 18.161], [1.523, 1.462, 10.962], [8.033, 0.686, 17.603], [3.142, 8.528, 13.906], [8.353, 10.006, 13.659], [4.337, 0.339, 20.29], [3.523, 4.238, 13.889], [6.82, 4.179, 16.478], [7.546, 9.434, 16.061], [4.565, 5.628, 18.267], [0.864, 4.128, 15.684], [0.079, 9.199, 16.681], [4.103, 9.038, 18.389]]}, "structure_after_r2SCAN": {"cell_angstrom": [10.5, 10.5, 29.0], "elements": "O Si Si O O Si Si O O Si O O Si O O O O O Si O O O O O O O O O Si O O Si O O O Si Si O O O Si O O O Si O O Si O O Si Si Si O Si O O O O Si O O Si Si Si O Si Si O O O O O O Hf O Hf Hf O O O O Hf Hf O Hf O O O O O O Hf Hf O O Hf Hf O O Hf O O Hf Hf O O O O Hf Hf O O Hf O O Hf O O O O O Hf O O Hf O Hf O Hf O O O O Hf O O O Hf O O O O Hf O Ge O O O O Ge O Ge O O Ac O Ac O Ac Ac O O O Ge O", "tags": "0111010000010110100011110101010100000000111101111010001110010101110110011122112221212211122212112211221222211112112111221212121112222212112211211111111111111111111111", "positions_angstrom": [[0.079, 10.281, 7.446], [8.462, 3.319, 11.169], [6.92, 5.634, 10.438], [1.056, 3.668, 9.601], [1.404, 2.57, 7.242], [6.834, 3.191, 8.873], [5.028, 10.358, 6.81], [2.867, 2.865, 5.132], [10.083, 4.404, 7.466], [9.795, 4.608, 5.854], [2.537, 8.238, 8.215], [8.276, 3.044, 9.579], [1.362, 2.436, 5.621], [6.795, 9.325, 10.508], [4.624, 0.239, 10.826], [9.0, 10.304, 5.287], [9.128, 8.271, 11.237], [5.268, 10.115, 8.39], [1.043, 3.939, 8.042], [8.203, 4.44, 5.503], [8.683, 9.082, 8.744], [5.638, 6.1, 11.295], [3.427, 2.6, 9.974], [0.734, 9.182, 9.864], [4.459, 1.349, 6.507], [10.016, 0.206, 12.385], [0.972, 0.906, 5.23], [4.501, 8.168, 10.092], [0.024, 10.211, 5.809], [2.009, 6.423, 14.207], [4.045, 9.175, 6.278], [4.677, 1.867, 10.655], [6.815, 3.069, 7.286], [0.403, 8.743, 5.288], [2.076, 5.134, 7.647], [9.358, 0.05, 8.498], [3.682, 5.298, 7.869], [0.218, 3.483, 5.094], [10.279, 6.094, 5.405], [7.656, 1.917, 5.168], [4.248, 6.67, 10.674], [1.015, 8.138, 12.455], [8.03, 4.884, 11.366], [2.139, 3.771, 12.026], [0.621, 7.326, 6.028], [3.792, 5.668, 9.475], [4.792, 2.438, 12.182], [5.254, 9.573, 9.911], [7.547, 6.902, 9.657], [2.228, 7.192, 5.817], [0.261, 8.137, 11.058], [4.264, 2.882, 5.978], [7.805, 0.562, 6.032], [8.265, 0.832, 7.577], [10.393, 1.23, 11.251], [5.897, 2.117, 9.623], [6.357, 4.69, 9.253], [6.435, 10.212, 6.028], [4.238, 3.925, 7.236], [2.383, 7.54, 13.104], [4.31, 6.599, 7.116], [0.757, 6.868, 10.101], [3.308, 7.849, 6.826], [2.0, 2.933, 10.706], [1.096, 7.912, 8.851], [9.617, 0.824, 9.857], [7.058, 3.302, 5.716], [8.039, 8.37, 10.009], [3.234, 6.762, 11.937], [5.545, 3.432, 5.099], [0.199, 7.421, 7.612], [9.898, 2.777, 11.608], [9.626, 0.687, 20.13], [7.387, 5.613, 18.719], [4.158, 4.205, 22.228], [0.276, 4.208, 23.702], [5.424, 9.56, 19.659], [3.135, 7.596, 18.408], [5.574, 5.96, 21.745], [3.044, 5.955, 21.94], [2.718, 0.704, 23.75], [6.599, 0.527, 19.049], [6.822, 2.454, 23.328], [0.511, 5.804, 19.562], [8.296, 5.955, 21.94], [6.823, 9.454, 23.328], [10.166, 0.742, 15.804], [1.582, 0.718, 19.573], [9.213, 9.306, 17.897], [7.968, 7.704, 23.752], [5.527, 4.208, 23.7], [5.571, 2.458, 21.743], [3.285, 4.136, 18.121], [1.573, 9.453, 23.33], [7.462, 2.405, 12.089], [9.758, 4.266, 20.123], [1.573, 5.954, 23.33], [4.16, 7.705, 22.229], [6.44, 1.272, 14.324], [6.722, 8.012, 19.297], [1.573, 2.454, 23.328], [0.277, 0.708, 23.701], [5.778, 4.107, 14.036], [9.41, 4.205, 22.228], [9.409, 7.707, 22.228], [0.276, 7.71, 23.704], [0.322, 2.459, 21.744], [1.133, 9.746, 17.626], [6.523, 3.016, 18.011], [1.014, 6.422, 16.129], [5.754, 6.101, 19.672], [3.045, 9.454, 21.94], [6.839, 8.017, 13.597], [8.381, 7.336, 18.311], [7.968, 0.704, 23.751], [1.726, 4.098, 19.592], [5.56, 2.275, 19.564], [4.65, 4.218, 19.948], [2.718, 7.702, 23.753], [3.044, 2.457, 21.939], [7.466, 7.105, 16.431], [8.295, 9.456, 21.94], [2.697, 0.735, 17.852], [2.719, 4.204, 23.754], [9.533, 7.657, 20.033], [9.408, 0.706, 22.227], [4.345, 7.671, 20.13], [-0.11, 2.785, 16.235], [4.036, 2.213, 18.26], [4.158, 0.706, 22.227], [5.526, 0.709, 23.701], [0.324, 5.96, 21.746], [8.295, 2.456, 21.938], [5.526, 7.708, 23.704], [0.212, 9.578, 19.564], [0.323, 9.458, 21.744], [1.663, 2.507, 17.461], [10.05, 6.246, 17.74], [6.823, 5.954, 23.33], [5.573, 9.458, 21.745], [1.547, 7.764, 19.582], [3.107, 10.682, 15.905], [7.969, 4.204, 23.752], [0.356, 2.475, 19.588], [1.989, 5.864, 17.863], [6.898, 8.31, 15.3], [8.528, 3.19, 15.726], [2.732, 7.793, 16.377], [5.296, 8.816, 15.949], [3.964, 4.219, 16.278], [3.588, 9.079, 15.467], [0.02, 8.106, 15.574], [6.177, 2.624, 13.298], [9.632, 2.457, 18.016], [1.458, 1.416, 10.973], [7.646, 1.124, 16.93], [3.261, 8.724, 13.77], [7.839, 10.171, 13.013], [4.353, 0.707, 20.224], [3.183, 4.245, 14.003], [6.604, 4.694, 16.336], [8.025, 9.683, 15.433], [4.517, 6.035, 18.124], [0.827, 4.484, 15.568], [-0.216, 9.593, 16.437], [3.913, 9.493, 18.28]]}, "run_times": ["melt and quench of 2 cells with the learned potential PET-MAD, 64 runs (166 atoms): 2,563 to 6,130 s each on 4 vCPUs (AMD EPYC, Intel Xeon).", "r²SCAN relaxation, 128 runs (166 atoms): 280 to 3,673 s each on 16 vCPUs (AMD EPYC, Intel Xeon).", "HSE06 single point, 4 runs (166 atoms): 729 to 1,142 s each on 16 vCPUs (AMD EPYC)."]}